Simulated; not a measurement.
{"formula": "Y3ScS6", "space_group": "Pnnm", "property": "relaxed structure and formation energy", "method": {"name": "r²SCAN", "program": "dft", "known_error": "On compounds other than oxides and halides in our tests, it missed measured formation enthalpies by 0.06 eV per atom and volumes by 1.6% on average. Its competing phases and elements may have used any of our builds. Put on one zero, their energies agreed within 0.13 meV per atom in nine of ten, but about one magnetic run in fifty ended in another state."}, "notes": ["A learned potential took the relaxation's first steps, and DFT finished it. No distortion of lower symmetry was looked for, except any that an order of spins or orbitals brings, so the crystal may be unstable against one.", "The hull is built from a list of measured and predicted phases of these elements, in the same method. Most of those were relaxed by a learned potential and then loosely by DFT, which in a few left the potential's cell as it was.", "In our tests the cohesive energies of 22 transition metals missed by 0.4 eV per atom on average, and a compound carries its elements' errors in proportion.", "A label such as Y1 counts that element's sites, in the structure's order.", "The formation energy is relative to hcp Y (ferromagnetic in r²SCAN, unlike the real metal; the moments lower that metal by about 40 meV per Y atom), hcp Sc (ferromagnetic in r²SCAN, unlike the real metal; the moments lower that metal by about 40 meV per Sc atom) and orthorhombic S₈."], "structure": {"cell": {"a": 13.53, "b": 16.333, "c": 3.807}, "sites": [["Y", "4g", 0.2489, 0.1023, 0], ["Y", "4g", 0.3157, 0.8508, 0], ["Y", "4g", 0.4549, 0.2788, 0], ["Sc", "2a", 0, 0, 0], ["Sc", "2c", 0, 0.5, 0], ["S", "4g", 0.1075, 0.2483, 0], ["S", "4g", 0.12, 0.8859, 0], ["S", "4g", 0.1862, 0.71, 0], ["S", "4g", 0.1876, 0.4776, 0], ["S", "4g", 0.4073, 0.5783, 0], ["S", "4g", 0.4803, 0.1044, 0]], "relaxed_in": "r²SCAN", "before_relaxation": {"source": "a guess, made by putting other elements into another crystal's structure, and relaxing or resizing it with learned potentials", "space_group": "Pnnm", "cell": {"a": 13.528, "b": 16.319, "c": 3.813}, "sites": [["Y", "4g", 0.2476, 0.1026, 0], ["Y", "4g", 0.3159, 0.8511, 0], ["Y", "4g", 0.455, 0.2785, 0], ["Sc", "2a", 0, 0, 0], ["Sc", "2c", 0, 0.5, 0], ["S", "4g", 0.1066, 0.2491, 0], ["S", "4g", 0.1197, 0.8857, 0], ["S", "4g", 0.1873, 0.7105, 0], ["S", "4g", 0.1881, 0.4773, 0], ["S", "4g", 0.4072, 0.5787, 0], ["S", "4g", 0.4792, 0.1047, 0]]}}, "values": {"formation_energy_eV_per_atom": -2.346, "energy_above_hull_meV_per_atom": 13, "cohesive_energy_eV_per_atom": 5.76, "band_gap_eV": 0.89, "gap_is_direct": true, "least_direct_gap_eV": 0.89, "density_g_per_cm3": 3.98, "volume_Å3_per_atom": 21.03, "magnetic_order": "none", "dimensions_of_bonding": 3, "is_polar": false, "nearest_neighbours_Å": {"Sc–S": 2.47, "Y–S": 2.71}, "neighbours": {"Y1": "8 S at 2.74 to 3.13 Å", "Y2": "7 S at 2.71 to 2.89 Å", "Y3": "8 S at 2.78 to 2.99 Å", "Sc1 and Sc2": "6 S at 2.47 to 2.61 Å [ScS₆ octahedron, angles 84 to 96°]", "S1 and S3": "5 Y at 2.74 to 3.06 Å", "S2": "1 Sc at 2.47 Å and 3 Y (1 at 2.71 and 2 at 2.78 Å)", "S4": "1 Sc at 2.56 Å and 4 Y (2 at 2.81 and 2 at 2.92 Å)", "S5 and S6": "2 Sc at 2.57 to 2.61 Å and 3 Y at 2.86 to 3.13 Å"}, "shortest_distances_of_other_pairs_Å": {"Y–Y": 3.76, "Y–Sc": 3.76, "Sc–Sc": 3.81}, "lowest_mixture_of_other_formulas": [{"formula": "Y2S3", "space_group": "Ia-3", "share_of_atoms": 0.667, "formation_energy_eV_per_atom": -2.408, "structure_is_by_analogy": true}, {"formula": "YSc3S6", "space_group": "C2/m", "share_of_atoms": 0.333, "formation_energy_eV_per_atom": -2.26, "structure_is_from": "our own calculations"}], "energy_above_that_mixture_meV_per_atom": 13}, "notes_on_the_results": {"notes": ["Through its 8 S, Y1 shares faces with 3 Y, edges with 5 Y and 3 Sc, and corners with 5 Y and 2 Sc. Through its 7 S, Y2 shares a face with 1 Y, edges with 7 Y and 2 Sc, and corners with 5 Y and 1 Sc. Through its 8 S, Y3 shares faces with 4 Y, edges with 4 Y and 2 Sc, and corners with 4 Y and 2 Sc. Through its 6 S, Sc1 shares edges with 6 Y and 2 Sc, and corners with 6 Y. Through its 6 S, Sc2 shares edges with 8 Y and 2 Sc, and corners with 4 Y.", "The Y₂S₃ in the mixture lies 9 meV per atom below a measured form, which is in space group P2_1/m (COD 4030479).", "Another structure of this formula, one built by analogy with a form of Er₃ScS₆, in space group P2_1/m, lies 1 meV per atom below the crystal, which counts as a tie, and its volume is about 6% larger.", "The relaxed crystal is itself among the listed phases, one built by analogy with a form of Gd₃ScS₆.", "No moments survive from a start with parallel spins.", "The band gap is direct, at Γ.", "At its size, the gap in r²SCAN is typically 20 to 40% too narrow, by our tests, and can be under half the real one."]}, "run_times": {"relaxation_and_ground_state": ["The learned potential PET-MAD, first guess at the structure, which DFT may not use (40 atoms): 45 s on 4 vCPUs (AMD EPYC).", "r²SCAN single point, 3 runs (40 atoms): from 11 s (12 k-points, spin-polarised) to 18 s (60 k-points) on 16 vCPUs, summing to 44 s.", "r²SCAN relaxation (40 atoms, 24 k-points, 4 steps): 14 s on 16 vCPUs (AMD EPYC).", "r²SCAN single point with band energies, 2 runs (40 atoms, 28 k-points): 12 s (bands at 4 k-points) and 26 s (bands at 57 k-points) on 16 vCPUs (AMD EPYC).", "Together these used 29 vCPU-minutes."]}}